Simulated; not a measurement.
{"fragment": "C2H4", "formula": "C2H4", "covered_by": "N*, 16 in the cell, or 10.9 a nm²", "face": "θ-CuAl₂(001)", "about": "Part of a network of reactions for the thermal atomic layer deposition of CuAl2 on itself. The slab was cut from the crystal at rev-vdW-DF2's lattice (a = 6.044, c = 4.870 Å), and is 7.1 Å thick, with its lowest 55% of atoms held and Al outermost. In rev-vdW-DF2 it had the lowest surface energy of 29 endings of 9 low-index faces that aren't polar, each in its smallest cell, at chemical potentials midway between those of the film's equilibria with its two neighbouring solids. In rev-vdW-DF2's tests of this slab with Cl, CO and an adatom, a finer k-mesh than the energies' moved an energy of adsorption by up to 0.07 eV (5.8%), a wider cell (where the site was the same) by 0.02 eV (1.8%), and more held layers by 0.10 eV (8.0%), where the percentages are of those energies' mean size. The film is taken to be this form of the crystal, though it may grow in another, or be amorphous.", "method": "Plane-wave PAW DFT in our DFT code. rev-vdW-DF2 made the structures and vibrations, from starts that learned potentials proposed, and r²SCAN+rVV10, optB88-vdW and RPBE are single points on those structures. optB88-vdW is close kin to rev-vdW-DF2, so their agreement shows little. RPBE has no dispersion, so it binds large fragments too weakly, to the slab and to each other. A star marks what is adsorbed. Energies are electronic, with no zero-point energy unless they say so. PET-MAD ran with D3 dispersion. The slab is Al64Cu24, with its lowest 48 atoms held, in a cell of 1.46 nm² by 25 Å, with a dipole correction. Its k-mesh is 3×3 for structures and 3×3 for energies, which are extrapolated from a Gaussian smearing of 0.2 eV. Each energy had a search for lower electronic states. rev-vdW-DF2's also tested for a magnet, and the other methods have spin only where it found one. In a bond or a structure the slab's atoms are marked (s) and the layer's (l), and z is from the slab's highest atom under the layer alone. Atoms count as bonded within 1.22 times the sum of their covalent radii plus 0.1 Å, and hollows of different stacking aren't told apart. Wavenumbers are with the slab held still, so by the reduced mass the stretch of a bond to one of its atoms is too low, by up to about half where that atom is much the lighter. The layer is held still too, so the stretch of a heavy atom's bond to one of its light atoms can be several times too low. The layer's copies are spectators, and whatever the equation names is added to them. Every structure has that same count, which stay whole on the slab but are arranged anew, and its energy is taken against the layer alone, as its own search arranged it, which needn't be the lowest way. What is added can squeeze the spectators into the rest of a small cell, which can cost more than on a wide face at this coverage. Only a metal atom that is added, bare or in a complex, may bond to spectators, and not if one of its ligands is their like. Any other bond to one counts as another species, and so as another step. Whether such a layer would form, or last at a process's temperature, isn't tested here.", "the_layer_alone_in_rev-vdW-DF2": {"copies_by_their_bonds": {"N to 3 Al and 1 Cu": 8, "N to 3 Al": 8}, "it_rebuilds_the_face": "It moves atoms of the slab by up to about 1.4 Å."}, "known_errors": ["Against 9 binding energies of H, O and small molecules on Ru, Rh and Ir, derived from measurements, the mean absolute error was 0.33 eV (29% of the mean size) in rev-vdW-DF2, 0.49 (43%) in r²SCAN+rVV10, 0.33 (29%) in optB88-vdW and 0.29 (25%) in RPBE. In rev-vdW-DF2, all of them were too strong. RPBE's error is mostly that of NH₃ and two alkanes, which it binds too weakly or not at all. In rev-vdW-DF2, 7 differences between them of over 0.2 eV (0.61 on average) were 25% off, and 100% had the right sign. So rev-vdW-DF2 missed our pass mark (0.2 eV and 25%, with differences under 50% off and 85% right in sign). Trends between faces are barely tested. No measured case had a halogen, a precursor or a large ligand, or was on Mo or a compound.", "That check is of clean faces. Among spectators only two values were checked, water's binding among O on Ru and CO's barrier to burning among O on Rh (with 0.44 of a layer, against the measured 0.5), and the mean absolute error was 0.18 eV (20% of the mean size) in rev-vdW-DF2, 0.33 (37%) in r²SCAN+rVV10, 0.18 (21%) in optB88-vdW and 0.27 (30%) in RPBE. These are too few for a pass.", "A lower arrangement may exist. A fragment that is no step's reactant has seldom had such a start.", "Of 161 random states and tops on covered faces, a search twice as long from another seed found one lower by over 0.1 eV for 29 (18%), by 1.12 eV at most, and only a higher one for 25. It found one for 1 of the 2 that had none.", "In 14 random cases with no spin in the narrower cells, VASP's r²SCAN+rVV10 gave the saddles' heights over their two ends within 0.008 eV of this program's on average (1.0% of their mean size), and 0.04 eV at worst."], "search": "The learned potential PET-MAD relaxed 56 starts, and then 32 changes to the lowest. Some were set aside, as two spectators came within bonding distance (33 starts); it bonded to a spectator (6 starts); one of the slab's atoms left its site (2 starts). Another learned potential relaxed the lowest again. DFT relaxed 5 of the proposed structures.", "reaction": "C2H4(g) → C2H4*", "its_energy_eV": {"covered": {"rev-vdW-DF2": -0.36, "r²SCAN+rVV10": -0.27, "optB88-vdW": -0.59, "RPBE": 0.31, "range": "0.90 eV, 235% of their mean size (0.32 eV without RPBE)", "signs": "differ, but only by RPBE's"}, "clean": {"rev-vdW-DF2": -1.19, "r²SCAN+rVV10": -1.44, "optB88-vdW": -1.24, "RPBE": -0.69}}, "rise_from_the_clean_face_eV": {"rev-vdW-DF2": 0.82, "r²SCAN+rVV10": 1.17, "optB88-vdW": 0.65, "RPBE": 1.0, "range": "0.52 eV, 57% of their mean size (0.52 eV without RPBE)", "signs": "agree"}, "in_rev-vdW-DF2": {"bonded": "C to 1 Al (×2)", "bonded_on_the_clean_face": "C to 1 Al (×2)", "bonds_to_the_slab_Å": {"C1–Al(s)": [2.01], "C4–Al(s)": [2.0]}, "own_bonds_Å": {"C1–H2": 1.1, "C1–H3": 1.11, "C1–C4": 1.57, "C4–H5": 1.11, "C4–H6": 1.1}, "bader_charge_e": -1.41, "bader_charges_e": {"C1": -0.64, "H2": -0.04, "H3": -0.03, "C4": -0.62, "H5": -0.05, "H6": -0.03}, "work_function_eV": {"the_layer_alone": 3.91, "with_it": 4.29}, "to_the_nearest_spectators_Å": ["C4–N(l) 2.93", "C1–N(l) 3.17", "C4–N(l) 3.24"], "structure_Å": "C1 0.00 0.00 2.25; H2 -0.15 -1.04 2.61; H3 -0.59 0.63 2.94; C4 1.52 0.36 2.30; H5 1.63 1.45 2.48; H6 2.03 -0.14 3.14; Al(s) -0.65 0.08 0.35; Al(s) 2.28 0.04 0.48; N(l) 0.83 1.09 -0.45; N(l) -0.64 -1.93 -0.19; N(l) 2.36 -1.92 0.15"}, "notes_on_the_results": {"doubts": ["C2H4*, with the layer, moves an atom of the slab by about 1.78 Å, so it doesn't simply lie on the face as that was cut."]}, "run_times": ["a search for a fragment's layers with the learned potential PET-MAD (112 atoms): 2,345 s on 16 vCPUs (AMD EPYC).", "anneals by molecular dynamics, and relaxations with a learned potential, and not DFT (104 atoms): 102 s on one shared H100.", "relaxations with a learned potential, and not DFT, 2 runs (104 to 110 atoms): 1 s each on one shared H100.", "rev-vdW-DF2 relaxation of a slab in our DFT code, 9 runs (104 to 110 atoms): 72 to 994 s each on 16 vCPUs (AMD EPYC, Intel Xeon).", "rev-vdW-DF2 single point on a slab in our DFT code, with a search for lower electronic states, 4 runs (104 to 110 atoms): 68 to 499 s each on 16 vCPUs (AMD EPYC, Intel Xeon).", "a search for a fragment's poses with the learned potential PET-MAD (94 atoms): 179 s on 16 vCPUs (AMD EPYC).", "a search for a fragment's poses among spectators with the learned potential PET-MAD (110 atoms): 500 s on 16 vCPUs (AMD EPYC).", "r²SCAN+rVV10 single point on a slab in our DFT code, with a search for lower electronic states, 2 runs (104 to 110 atoms): 175 to 188 s each on 16 vCPUs (AMD EPYC).", "optB88-vdW single point on a slab in our DFT code, with a search for lower electronic states, 2 runs (104 to 110 atoms): 48 to 64 s each on 16 vCPUs (AMD EPYC).", "RPBE single point on a slab in our DFT code, with a search for lower electronic states, 2 runs (104 to 110 atoms): 44 to 59 s each on 16 vCPUs (AMD EPYC).", "rev-vdW-DF2 force constants of an adsorbate by finite differences in our DFT code (110 atoms): 1,329 s on 16 vCPUs (AMD EPYC)."]}